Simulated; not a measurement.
{"formula": "MgIn2HfO6", "space_group": "R3", "property": "spin–orbit splittings at the band edges", "method": {"name": "r²SCAN with spin–orbit coupling", "program": "dft", "known_error": "In our tests on 11 semiconductors with no atom heavier than tellurium, r²SCAN's split-off energies were typically 5% under the measured ones (in Carrier and Wei, arXiv:cond-mat/0403409), while its gaps are usually too narrow, and its spin splittings have had only one test against measurement (Sakano et al., arXiv:1205.3005)."}, "notes": ["The bands, and so the gap, were made self-consistent with spin–orbit coupling, with no atom moved.", "Coordinates of k are in the reciprocal axes of the conventional cell.", "The remaining notes are on the crystal's structure and ground state.", "The gap in r²SCAN is typically 20 to 30% too narrow, by our tests."], "structure": {"cell": {"a": 5.39, "c": 14.407}, "sites": [["Mg", "3a", 0, 0, 0], ["In", "3a", 0, 0, 0.2149], ["In", "3a", 0, 0, 0.7115], ["Hf", "3a", 0, 0, 0.5001], ["O", "9b", 0.0167, 0.7124, 0.6015], ["O", "9b", 0.0225, 0.3748, 0.7693]], "relaxed_in": "r²SCAN", "starting_structure": "a calculated one from the Alexandria database"}, "values": {"r²SCAN_gap_without_the_coupling_eV": 3.24, "r²SCAN_gap_with_the_coupling_eV": 3.23, "valence_top_at": "near k = (0, 0, 0.5)", "conduction_bottom_at": "Γ", "valence_spin_splitting_meV": 13, "conduction_spin_splitting_meV": 0, "conduction_spin_splitting_coefficient_α_eV_Å": "under 0.05"}, "ground_state": {"method": "r²SCAN", "program": "dft", "energy_above_hull_meV_per_atom": 59, "magnetic_order": "none"}, "notes_on_the_results": {"notes": ["Without the coupling, neither edge is a threefold level that lies clear of the other bands, so no split-off energy is given.", "Spins at the valence edge: the band's two branches lie 13 meV apart, with their spins along [0 0 1]. The edge is a valley away from the k-points at which time reversal makes them meet, so it has no linear coefficient. Of such points the band comes nearest to the edge at Γ, 33 meV lower, near which its branches part by 2αk, with α of 0.20 eV Å along [0 0 1] and next to nothing across it.", "Spins at the conduction edge: the band's two branches lie within 1 meV of each other. Near Γ they have no splitting that is linear in k, or one with a coefficient under 0.05 eV Å. The fit gives about 0.030, which is too small to be resolved here."]}, "run_times": {"this_property": ["r²SCAN+SOC single point with band energies (10 atoms, 98 k-points, with a search for the band edges over many further k-points): 22 s on 16 vCPUs (AMD EPYC)."]}}